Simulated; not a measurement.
{"formula": "Pb2(HF2)F3", "space_group": "Cmcm", "property": "electric field gradients and quadrupole couplings", "method": {"name": "r²SCAN+rVV10", "program": "dft", "known_error": "In our tests on 74 crystals, 83 quadrupole couplings of various elements lay typically 10% from the measured ones, and within 25% four times in five, though small ones can be far off."}, "notes": ["The gradients are for atoms at rest. Vzz is the tensor's principal value of largest size. A coupling is the size of eQVzz/h, for the isotope's tabulated quadrupole moment Q (Stone, IAEA, INDC(NDS)-0833, 2021). A site's number counts its element's sites in the structure's order.", "Spin–orbit coupling is left out, which can move the gradients at and beside Pb. In our tests it moved some heavy elements' by next to nothing, and Bi's in Bi₂Se₃ by over half.", "We haven't compared a gradient at Pb with measurement, so the known error doesn't cover it.", "Our tests had no ²H.", "The remaining notes are on the crystal's structure and ground state.", "Without spin–orbit coupling, the gap in r²SCAN+rVV10 of a halide of Tl or Pb is typically about 10% too narrow.", "With spin–orbit coupling a gap in r²SCAN+rVV10 is usually too narrow, so it needn't be nearer the real one than the gap without."], "values": {"sites": {"Pb": {"Vzz_1e21_V_per_m2": -8.66, "asymmetry": 0.25}, "H": {"Vzz_1e21_V_per_m2": 0.95, "asymmetry": 0.1, "Vzz_axis": "along c (towards a neighbouring F)", "isotope": "2H", "quadrupole_coupling_size_MHz": 0.066, "highest_NQR_line_MHz": 0.051}, "F1": {"Vzz_1e21_V_per_m2": 9.38, "asymmetry": 0.1}, "F2": {"Vzz_1e21_V_per_m2": 9.13, "asymmetry": 0.4}, "F3": {"Vzz_1e21_V_per_m2": -3.99, "asymmetry": 0.61}}}, "structure": {"cell": {"a": 4.581, "b": 15.199, "c": 9.929}, "sites": [["Pb", "8f", 0, 0.1462, 0.0282], ["H", "4c", 0, 0.9973, 0.25], ["F", "4c", 0, 0.1809, 0.25], ["F", "8f", 0, 0.0025, 0.6362], ["F", "8f", 0, 0.3041, 0.5262]], "relaxed_in": "r²SCAN+rVV10", "starting_structure": "a calculated one from the Alexandria database"}, "ground_state": {"method": "r²SCAN+rVV10", "program": "dft", "energy_above_hull_meV_per_atom": 134, "magnetic_order": "none"}, "run_times": {"this_property": ["r²SCAN+rVV10 single point with electric field gradients (16 atoms, 120 k-points): 12 s on 16 vCPUs (Intel Xeon)."]}}